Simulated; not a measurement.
{"formula": "NiCrO4·H2O", "space_group": "C2/c", "property": "lattice thermal conductivity", "of": {"temperature_K": 300}, "method": {"name": "the phonons' Boltzmann equation with three-phonon, four-phonon and isotope scattering but none by spins, and wave-like tunnelling between branches, on forces from r²SCAN+U", "program": "The DFT code, phono3py 4.13 and FourPhonon 1.3, with our own scripts for the force constants", "known_error": "In our test of r²SCAN near 300 K on 44 crystals that are bonded in three dimensions, it lay typically 13% above single crystals' measured values and 50% above polycrystals', and one in ten was off by a factor of 2. None of those was a metal or a magnet, or held hydrogen."}, "notes": ["The crystal is taken as perfectly ordered, and any mixing of its elements on one kind of site, as in a solid solution, would usually lower the conductivity, and greatly if their masses differ widely.", "The conductivity is a mean over directions, for the perfect lattice as it is at 0 K, whether or not that survives to this temperature.", "The force constants were fitted to the forces in 78 randomly displaced supercells, with Born charges found by perturbation theory with PBEsol+U, on the crystal as relaxed in that, with a U of 2.8 eV on Cr and 6.2 eV on Ni.", "The forces are those of the antiferromagnetic state that was calculated, at 0 K. Heat that the spins carry is left out, and so is their scattering of phonons. That scattering would lower the lattice's part, above all where the spins are disordered. In our test at 300 K, MnF₂, MnO and MnTe, and NiO and Fe₂O₃ with a U, came out at 0.7 to 1.4 times their measured conductivities, but Cr₂O₃ at 3.4 times.", "The strongest bonds set the cubic forces' share, which says little of a loosely held atom.", "The carriers' medians are weighted by the heat that each mode carries, and that of the free path needn't be the product of the other two. These medians follow whichever modes still carry the heat, so more scattering can raise them.", "Branches are counted from the lowest at each wavevector.", "The phonons' mesh has 350 wavevectors, and a listed mode's share of the heat is that of all its equivalent wavevectors together. The modes nearest Γ also stand for the longer waves that the mesh misses, so their shares, and those of the lowest frequencies, depend on the mesh. The four-phonon rates are sampled at random, so the lifetime and share of a mode that is scattered mostly that way can be far off.", "Tunnelling between branches is in the conductivity, and is left out of the shares of the heat and of the medians.", "Hydrogen's zero-point motion is large, and its effect on the force constants is left out. In our test, r²SCAN gave LiH 1.5 times its measured conductivity, and NaH 3 times a pressed pellet's.", "An element's sites are numbered in the order in which the structure lists them.", "The heat capacity and the diffusivity too are the vibrations' alone.", "Wavevectors q are in the reciprocal axes of the conventional cell.", "The remaining notes are on the crystal's structure and ground state.", "In our tests on oxides of divalent Mn or Ni, the gap in r²SCAN with a U was mostly too narrow, by up to 1.8 eV.", "r²SCAN+U can choose the wrong magnetic order, or give one to a crystal that really has none."], "values": {"conductivity_W_per_m_K": 3.6, "conductivity_by_axis_W_per_m_K": {"a": 4.0, "b": 3.8, "c": 2.8}, "principal_conductivities_W_per_m_K": [2.8, 3.8, 4.2], "isotopically_pure_conductivity_W_per_m_K": 3.6, "conductivity_in_100_nm_grains_W_per_m_K": 3.0, "conductivity_by_axis_within_one_100_nm_grain_W_per_m_K": {"a": 3.4, "b": 3.2, "c": 2.2}, "frequency_below_which_heat_is_carried_in_100_nm_grains_cm-1": {"50%": 76, "90%": 197}, "percent_of_heat_by_the_lowest_three_branches_in_100_nm_grains": 64, "lattice_thermal_diffusivity_mm2_per_s": 1.5, "isochoric_heat_capacity_MJ_per_m3_K": 2.42, "heat_carriers": {"median_free_path_nm": 13, "median_speed_km_per_s": 2.7, "median_lifetime_ps": 4.6, "percent_of_heat_capacity_that_carries_half_the_heat": 1.8}, "frequency_below_which_heat_is_carried_cm-1": {"50%": 65, "90%": 173}, "percent_of_heat_by_frequency_cm-1": {"0 to 50": 33, "50 to 100": 39, "100 to 150": 15, "150 to 200": 5, "200 to 250": 3, "250 to 300": 2, "over 300": 3}, "percent_of_heat_by_branch": {"1": 22, "2": 30, "3": 18, "4": 6, "5": 3, "6": 3, "7 to 54": 18}, "modes_that_carry_the_most_heat": [{"branch": 3, "at": "q = (0, 1/5, 0)", "equivalent_wavevectors": 2, "frequency_cm-1": 41, "speed_km_per_s": 4.9, "lifetime_ps": 14, "percent_of_heat": 2.4}, {"branch": 2, "at": "q = (1/7, 0, −1/7)", "equivalent_wavevectors": 2, "frequency_cm-1": 27, "speed_km_per_s": 3.3, "lifetime_ps": 32, "percent_of_heat": 2.3}, {"branch": 2, "at": "q = (1/7, 1/5, 2/35)", "equivalent_wavevectors": 4, "frequency_cm-1": 36, "speed_km_per_s": 2.8, "lifetime_ps": 21, "percent_of_heat": 2.1}, {"branch": 2, "at": "q = (1/7, 0, 2/35)", "equivalent_wavevectors": 2, "frequency_cm-1": 28, "speed_km_per_s": 3.1, "lifetime_ps": 27, "percent_of_heat": 2.0}, {"branch": 2, "at": "q = (0, 0, 1/5)", "equivalent_wavevectors": 2, "frequency_cm-1": 31, "speed_km_per_s": 3.0, "lifetime_ps": 28, "percent_of_heat": 2.0}, {"branch": 2, "at": "q = (1/7, 1/5, −1/7)", "equivalent_wavevectors": 4, "frequency_cm-1": 36, "speed_km_per_s": 3.3, "lifetime_ps": 14, "percent_of_heat": 1.9}, {"branch": 3, "at": "q = (0, 0, 1/5)", "equivalent_wavevectors": 2, "frequency_cm-1": 46, "speed_km_per_s": 4.4, "lifetime_ps": 12, "percent_of_heat": 1.9}, {"branch": 1, "at": "q = (0, 1/5, 1/5)", "equivalent_wavevectors": 4, "frequency_cm-1": 36, "speed_km_per_s": 3.0, "lifetime_ps": 15, "percent_of_heat": 1.7}], "heat_capacity_weighted_anharmonic_linewidth_percent_of_frequency": 2.8, "cubic_forces_at_classical_thermal_displacements_percent_of_harmonic": 16, "four_phonon_percent_of_heat_carrying_phonons_scattering": 32, "tunnelling_percent_of_conductivity": 12}, "structure": {"cell": {"a": 6.882, "b": 8.118, "c": 7.603, "beta": 116.98}, "sites": [["Ni", "4a", 0, 0, 0], ["Cr", "4e", 0, 0.3297, 0.25], ["O", "4e", 0, 0.8765, 0.25], ["O", "8f", 0.1154, 0.2132, 0.1453], ["O", "8f", 0.1898, 0.4435, 0.4163], ["H", "8f", 0.1292, 0.1966, 0.8007]], "relaxed_in": "r²SCAN+U (U = 2.4 eV on Ni and 1 eV on Cr)", "starting_structure": "a calculated one from the Open Quantum Materials Database"}, "ground_state": {"method": "r²SCAN+U", "program": "dft", "energy_above_hull_meV_per_atom": 0, "magnetic_order": "antiferromagnetic"}, "notes_on_the_results": {"notes": ["The direction of the lowest principal value lies 6° from c.", "The conductivity would be 52% higher without four-phonon scattering, and 1% lower in the relaxation-time approximation.", "Our own correction for the longest sound waves, which phono3py's mesh samples poorly, gives 12% of the conductivity.", "The grains' walls are taken to scatter every phonon. The conductivity in grains includes 0.43 W/(m K) of tunnelling, which was calculated again with the walls' scattering added to the modes' widths. The values by axis within one grain include tunnelling.", "Tunnelling isn't calculated again for the mean values without four-phonon scattering and with one isotope of each element, but is held at 0.43 W/(m K).", "By the fitted force constants, the lowest optical mode at Γ is 52 cm⁻¹, with 79% of its kinetic energy on O (55% on O3 and 20% on O2) and 20% on Cr; and the lowest mode of the waves that double the cell, at q = (0, 0, 1/2), is 53 cm⁻¹, with 49% of its kinetic energy on O (29% on O3 and 17% on O2), 30% on Cr and 20% on Ni. A mode can be low because its atoms are heavy, so these shares needn't show which atom is held most loosely.", "A separate calculation of its harmonic spectrum, by frozen waves, found no imaginary mode at its own wavevectors."]}, "run_times": {"this_property": ["Drawing of randomly displaced supercells: 3 s on 4 vCPUs (Intel Xeon).", "r²SCAN+U single point, 72 runs (spin-polarised): from 31 s (54 atoms, 2×2×2 k-mesh) to 6.7 min (90 atoms, 6 k-points) on 4 vCPUs, summing to 2.0 h.", "r²SCAN+U single point, 4 runs (spin-polarised): from 4 s (54 atoms, 18 k-points) to 5 s (90 atoms, 12 k-points) on one H100 GPU, summing to 18 s.", "r²SCAN+U single point, 6 runs (spin-polarised): from 11 s (72 atoms, 4 k-points) to 38 s (90 atoms, 2×2×2 k-mesh) on 16 vCPUs, summing to 2.3 min.", "PBEsol+U single point, 2 runs (18 atoms, spin-polarised): 15 s (48 k-points) and 38 s (243 k-points) on 4 vCPUs.", "PBEsol+U relaxation (18 atoms, 48 k-points, spin-polarised, 6 steps): 19 s on 4 vCPUs (AMD EPYC 9R45).", "PBEsol+U single point with band energies (18 atoms, 243 k-points, bands at 151 k-points, spin-polarised): 57 s on 4 vCPUs (Intel Xeon 6975P-C).", "PBEsol+U single point with band energies (18 atoms, 243 k-points, bands at 21 k-points, spin-polarised): 4 s on one H100 GPU.", "PBEsol+U DFPT permittivity and Born charges with their ground state (18 atoms, 100 k-points, further k-points of its own for the field's response, spin-polarised): 50 s on 16 vCPUs (AMD EPYC).", "phono3py and FourPhonon, phonon Boltzmann transport with three-phonon scattering and randomly sampled four-phonon processes, after a fit of force constants to given forces (18 atoms, 350 three-phonon q-points): 4.7 min on 16 vCPUs (AMD EPYC).", "Together these used 10 vCPU-hours and 21 s of an H100."]}}